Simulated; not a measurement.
{"formula": "ZnBi", "space_group": "P6_3/mmc", "property": "relaxed structure and formation energy", "method": {"name": "r²SCAN+rVV10", "program": "dft"}, "notes": ["A learned potential took the relaxation's first steps, and DFT finished it. No distortion of lower symmetry was looked for, except any that an order of spins or orbitals brings, so the crystal may be unstable against one.", "The values with spin–orbit coupling rest on a further run, with no atom moved. All the others leave it out.", "The hull is built from a list of measured and predicted phases of these elements, in the same method. Most of those were relaxed by a learned potential and then loosely by DFT, which in a few left the potential's cell as it was.", "Without spin–orbit coupling, which lowers free atoms of Tl, Pb, Bi and Po, the cohesive energy is too high.", "The states at the Fermi level are averaged over about 0.1 eV.", "The formation energy is relative to hcp Zn and rhombohedral Bi."], "values": {"formation_energy_eV_per_atom": 0.127, "energy_above_hull_meV_per_atom": 127, "cohesive_energy_eV_per_atom": 1.99, "band_gap_eV": 0.0, "states_at_fermi_level_per_eV_per_atom": 0.33, "unenhanced_sommerfeld_coefficient_mJ_per_K2_per_mol_of_atoms": 0.78, "density_g_per_cm3": 9.5, "volume_Å3_per_atom": 23.97, "magnetic_order": "none", "formation_energy_with_spin_orbit_eV_per_atom": 0.134, "band_gap_with_spin_orbit_eV": 0.0, "states_at_fermi_level_with_spin_orbit_per_eV_per_atom": 0.32, "dimensions_of_bonding": 3, "is_polar": false, "nearest_neighbours_Å": {"Zn–Zn": 2.59, "Zn–Bi": 2.97}, "neighbours": {"Zn": "2 Zn at 2.59 Å (180° apart) and 6 Bi at 2.97 Å", "Bi": "6 Zn at 2.97 Å"}, "shortest_distances_of_other_pairs_Å": {"Bi–Bi": 3.72}, "lowest_mixture_of_other_formulas": [{"formula": "Bi", "share_of_atoms": 0.5}, {"formula": "Zn", "share_of_atoms": 0.5}], "energy_above_that_mixture_meV_per_atom": 127}, "measured": ["Measured on ZnBi (P63mc): volume 33.44 Å³/atom (diffraction)."], "structure": {"cell": {"a": 4.627, "c": 5.171}, "sites": [["Zn", "2a", 0, 0, 0], ["Bi", "2c", "1/3", "2/3", 0.25]], "relaxed_in": "r²SCAN+rVV10", "before_relaxation": {"source": "a calculated one from the Alexandria database", "space_group": "P6_3/mmc", "cell": {"a": 4.722, "c": 5.23}, "sites": [["Zn", "2a", 0, 0, 0], ["Bi", "2c", "1/3", "2/3", 0.25]]}}, "notes_on_the_results": {"notes": ["Another structure of this formula, one from the Materials Project in space group Pbca, lies 24 meV per atom below the crystal. That structure has a formation energy of 0.104 eV per atom and 26.4 Å³ per atom, and is listed with 16 atoms in its primitive cell. On its own mesh of k-points, that structure's gap is zero in r²SCAN+rVV10.", "No lower state came from starting with parallel spins."], "on_the_method": {"known_error": "On compounds with a large volume per atom in our tests, it missed measured formation enthalpies by 0.06 eV per atom and volumes by 1.7% on average. Its competing phases and elements may have used any of our builds. Put on one zero, their energies agreed within 0.13 meV per atom in nine of ten, but about one magnetic run in fifty ended in another state."}}, "run_times": {"relaxation_and_ground_state": ["The learned potential PET-MAD, first guess at the structure, which DFT may not use (4 atoms): 12 s on 4 vCPUs (AMD EPYC).", "r²SCAN+rVV10 single point, 4 runs (4 atoms): from 4 s (448 k-points, light settings) to 9 s (448 k-points, spin-polarised, light settings) on 4 vCPUs, summing to 23 s.", "r²SCAN+rVV10 relaxation (4 atoms, 448 k-points, 6 steps): 8 s on 4 vCPUs (AMD EPYC).", "r²SCAN+rVV10 relaxation (4 atoms, 2,925 k-points, 5 steps): 14 s on 16 vCPUs (Intel Xeon).", "r²SCAN+rVV10 single point with band energies (4 atoms, 648 k-points, bands at 186 k-points): 13 s on 4 vCPUs (Intel Xeon).", "r²SCAN+rVV10 single point with density of states (4 atoms, 1,617 k-points): 17 s on 4 vCPUs (Intel Xeon).", "r²SCAN+rVV10+SOC single point with density of states (4 atoms, 1,617 k-points): 12 s on 16 vCPUs (Intel Xeon).", "Together these used 12 vCPU-minutes."]}}